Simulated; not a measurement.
{"material": "amorphous Y₆₂Hf₁₆La₁₃Si₉ oxide", "family": "amorphous high-κ oxides", "design": {"base": "Y", "second": "Si", "second_percent": 9, "third": "La", "third_percent": 13, "fourth": "Hf", "fourth_percent": 16, "nitrogen": 0}, "nominal_atomic_percent": {"Hf": 6.1, "La": 4.95, "O": 61.9, "Si": 3.43, "Y": 23.62}, "method": "One cell of this glass, which learned potentials quenched from the melt and DFT then relaxed. One cell's values scatter about the glass's. Springs kept the hot anions from pairing. So fast a quench leaves more disorder than a real glass has, and the composition may really crystallise or unmix. VASP then calculated the cells in r²SCAN+rVV10 at one k-point, without spin. A cell counts as relaxed if no force is over 0.15 eV/Å. A learned potential proposes how the ions follow a strain or a field, and directions in which it slides are pinned. That can leave one cell's modulus a fifth too high. The moduli are Voigt's averages, an upper bound. Neighbours are counted within 1.32 times the cation's usual distance to its three nearest anions, and their means are over the cations. The mean bond length averages each kind of bond's median. The formation energy is from the elements' crystals and molecules, whose runs had their own cutoff and k-meshes, with no correction. The electrons' responses are plain r²SCAN's. The spectrum is of independent electrons on a finer mesh, with the empty bands raised by HSE06's shift. Tauc's line is fitted where α is 30,000 to 200,000 per cm, and no gap is given where it ends well below the cells' lowest transitions. The index is at 633 nm, from ε∞ in a finite field, with that spectrum's dispersion.", "check_against_measurements": {"summary": "Against measurements on dense films and bulk glasses of oxides and oxynitrides, this method's mean error, and its root-mean-square error in a change, were: density 1% low and 5% (45 cases); Young's modulus 18% low and 21% (29 cases); index 1% high and 3% (34 cases); dielectric constant κ 3% low and 37% (76 cases); Tauc gap 13% low and 23% (31 cases, and 1 with no value). Over amorphous materials of all sorts, they were 1% high and 2% for 50 bond lengths, and 1% high and 13% for 53 coordination numbers. No formation energy or thermal conductivity was compared.", "properties": {"density": {"bar": "met", "least_change_taken_as_resolved": "12%"}, "Young's modulus": {"bar": "missed, with an error in a change of 21% (23% among films), against a bar of 11% and 64% for predicting no change", "least_change_taken_as_resolved": "26%"}, "refractive index": {"bar": "missed, with an error in a change of 4.1% among films, against a bar of 3.5% and 19% for predicting no change", "least_change_taken_as_resolved": "7%"}, "dielectric constant κ": {"bar": "missed, with an error in a change of 37% (45% among films), against a bar of 15% and 90% for predicting no change", "least_change_taken_as_resolved": "57%"}, "Tauc gap": {"bar": "missed, with an error in a change of 23%, against a bar of 9% and 39% for predicting no change", "least_change_taken_as_resolved": "26%"}, "mean bond length": {"bar": "missed, with an error in a change of 2.7% among films, against a bar of 2% and 22% for predicting no change", "least_change_taken_as_resolved": "4%"}, "mean coordination number": {"bar": "missed, with an error in a change of 13% (15% among films), against a bar of 10% and 69% for predicting no change", "least_change_taken_as_resolved": "17%"}}}, "atoms_in_the_cell": {"Hf": 6, "La": 5, "O": 60, "Si": 3, "Y": 23}, "density_g_per_cm3": 5.834, "youngs_modulus_gpa": 89.691, "mean_coordination": 6.243, "mean_bond_length_angstrom": 2.265, "formation_energy_ev_per_atom": -3.721, "bulk_modulus_gpa": 104.6, "shear_modulus_gpa": 33.045, "failures": [], "structure_from_the_learned_potential": {"cubic_cell_side_angstrom": 11.15, "positions_angstrom": {"Hf": [[2.781, 6.966, 1.905], [8.608, 7.89, 7.617], [9.771, 3.956, 9.081], [2.413, 1.139, 2.849], [3.387, 9.42, 10.024], [8.98, 0.529, 0.119]], "La": [[1.167, 1.906, 6.1], [1.204, 9.259, 6.869], [5.533, 4.835, 2.514], [10.752, 5.811, 5.833], [4.54, 1.15, 0.301]], "O": [[6.894, 2.805, 3.778], [11.03, 0.569, 10.951], [7.638, 3.607, 9.145], [8.234, 0.295, 9.471], [10.575, 2.167, 8.279], [4.415, 9.421, 8.28], [8.56, 7.201, 5.734], [3.887, 8.162, 3.141], [0.296, 8.866, 4.483], [10.606, 7.86, 7.616], [4.595, 6.293, 1.033], [0.174, 4.815, 7.893], [3.557, 5.575, 3.394], [1.496, 8.817, 9.471], [9.404, 2.585, 11.042], [5.211, 10.178, 10.938], [8.642, 4.387, 5.325], [1.248, 6.519, 3.848], [3.456, 9.142, 5.831], [2.95, 0.675, 4.874], [7.101, 1.045, 0.942], [6.674, 7.076, 7.714], [6.47, 3.402, 6.205], [5.185, 5.052, 9.172], [1.79, 6.838, 6.667], [1.974, 5.323, 1.139], [9.929, 7.118, 3.089], [4.459, 5.758, 6.416], [2.588, 11.103, 10.635], [3.77, 2.66, 6.778], [5.663, 0.368, 5.17], [1.092, 10.84, 2.334], [9.491, 9.754, 0.609], [7.817, 7.776, 1.132], [5.41, 0.924, 8.663], [7.721, 5.082, 0.735], [3.581, 2.912, 3.241], [10.259, 7.46, 11.047], [9.424, 0.904, 2.288], [1.404, 4.189, 5.481], [2.049, 0.336, 7.782], [6.468, 6.45, 3.942], [8.167, 8.399, 9.765], [0.7, 1.923, 3.777], [3.133, 8.474, 0.568], [4.121, 0.217, 2.327], [8.707, 10.079, 4.109], [10.886, 0.002, 6.147], [8.51, 1.659, 5.53], [5.146, 3.412, 0.433], [2.628, 6.09, 9.193], [8.01, 9.773, 7.376], [5.496, 7.791, 10.07], [10.756, 4.829, 10.531], [6.35, 9.573, 2.905], [8.954, 5.899, 8.607], [0.929, 8.074, 1.918], [10.774, 4.231, 2.487], [2.744, 3.168, 9.29], [1.979, 2.238, 1.169]], "Si": [[7.766, 3.042, 5.181], [8.909, 8.35, 0.066], [0.262, 7.731, 3.346]], "Y": [[6.807, 5.757, 5.938], [9.112, 0.552, 7.34], [7.399, 0.417, 3.293], [10.946, 2.323, 1.556], [0.743, 9.767, 0.466], [7.026, 6.116, 9.861], [3.265, 7.013, 5.043], [4.083, 0.089, 7.015], [1.754, 4.264, 3.225], [9.824, 5.645, 1.247], [7.306, 3.11, 0.084], [4.434, 10.039, 4.037], [7.977, 8.115, 3.639], [1.352, 1.493, 9.575], [0.44, 6.675, 9.3], [2.488, 4.652, 7.421], [3.435, 4.692, 10.739], [4.486, 7.057, 8.23], [5.47, 8.426, 1.145], [6.518, 9.995, 9.133], [10.634, 10.941, 3.91], [4.781, 2.329, 4.89], [5.507, 3.075, 8.212]]}}, "structure_relaxed_by_dft": {"cubic_cell_side_angstrom": 11.138, "positions_angstrom": {"Hf": [[2.764, 6.959, 1.905], [8.59, 7.881, 7.618], [9.755, 3.958, 9.043], [2.42, 1.135, 2.861], [3.407, 9.402, 10.02], [8.979, 0.525, 0.133]], "La": [[1.155, 1.907, 6.101], [1.212, 9.249, 6.876], [5.529, 4.823, 2.497], [10.739, 5.828, 5.821], [4.534, 1.158, 0.29]], "O": [[6.884, 2.821, 3.769], [11.027, 0.563, 10.937], [7.63, 3.584, 9.105], [8.235, 0.301, 9.464], [10.577, 2.171, 8.244], [4.421, 9.441, 8.268], [8.547, 7.187, 5.73], [3.882, 8.158, 3.131], [0.28, 8.845, 4.483], [10.593, 7.841, 7.607], [4.577, 6.29, 1.016], [0.17, 4.821, 7.867], [3.551, 5.566, 3.369], [1.509, 8.808, 9.441], [9.406, 2.584, 11.032], [5.212, 10.16, 10.937], [8.661, 4.372, 5.34], [1.255, 6.512, 3.83], [3.469, 9.105, 5.843], [2.947, 0.666, 4.872], [7.095, 1.045, 0.943], [6.654, 7.086, 7.71], [6.481, 3.379, 6.207], [5.17, 5.07, 9.155], [1.816, 6.835, 6.666], [1.945, 5.326, 1.123], [9.908, 7.084, 3.088], [4.468, 5.719, 6.414], [2.594, 11.092, 10.614], [3.775, 2.634, 6.775], [5.658, 0.377, 5.195], [1.088, 10.836, 2.335], [9.483, 9.738, 0.613], [7.78, 7.775, 1.127], [5.399, 0.95, 8.704], [7.709, 5.072, 0.727], [3.579, 2.911, 3.236], [10.23, 7.431, 11.027], [9.413, 0.898, 2.283], [1.427, 4.196, 5.475], [2.045, 0.341, 7.778], [6.444, 6.426, 3.952], [8.143, 8.393, 9.754], [0.709, 1.935, 3.769], [3.099, 8.48, 0.58], [4.145, 0.232, 2.346], [8.695, 10.053, 4.086], [10.868, 11.128, 6.153], [8.512, 1.635, 5.483], [5.149, 3.416, 0.398], [2.626, 6.085, 9.182], [7.992, 9.766, 7.368], [5.434, 7.797, 10.052], [10.744, 4.815, 10.495], [6.338, 9.552, 2.928], [8.922, 5.895, 8.594], [0.909, 8.072, 1.91], [10.764, 4.215, 2.481], [2.76, 3.166, 9.274], [2.0, 2.226, 1.157]], "Si": [[7.771, 3.032, 5.171], [8.892, 8.337, 0.069], [0.25, 7.715, 3.336]], "Y": [[6.809, 5.736, 5.953], [9.092, 0.549, 7.331], [7.38, 0.416, 3.284], [10.949, 2.299, 1.558], [0.773, 9.758, 0.46], [6.978, 6.138, 9.878], [3.28, 6.986, 5.028], [4.086, 0.123, 7.028], [1.747, 4.248, 3.224], [9.819, 5.618, 1.236], [7.309, 3.097, 0.059], [4.432, 10.023, 4.055], [7.959, 8.09, 3.642], [1.358, 1.5, 9.572], [0.442, 6.667, 9.287], [2.496, 4.656, 7.41], [3.421, 4.699, 10.73], [4.464, 7.079, 8.195], [5.448, 8.422, 1.172], [6.515, 10.003, 9.122], [10.611, 10.926, 3.918], [4.784, 2.331, 4.885], [5.49, 3.095, 8.216]]}}, "run_times": ["melt and quench on the learned potential PET-MAD-S 1.6 (with VASP's single points, to correct its pressure), 6 runs (97 to 100 atoms): 6,714 to 12,778 s each on 4 vCPUs (AMD EPYC).", "r²SCAN+rVV10 relaxation in VASP, 6 runs (97 to 100 atoms): 450 to 1,181 s each on 16 vCPUs (AMD EPYC, Intel Xeon).", "r²SCAN response to a field in VASP, 4 runs (97 to 100 atoms): 2,991 to 5,100 s each on 16 vCPUs (AMD EPYC).", "r²SCAN+rVV10 force constants in VASP, 4 runs (97 to 100 atoms): 725 to 1,045 s each on 16 vCPUs (AMD EPYC, Intel Xeon).", "r²SCAN+rVV10 elastic constants in VASP, 6 runs (97 to 100 atoms): 1,091 to 1,874 s each on 16 vCPUs (AMD EPYC).", "HSE06 levels in VASP, 4 runs (97 to 100 atoms): 292 to 646 s each on 16 vCPUs (AMD EPYC).", "r²SCAN optical spectrum in VASP, 4 runs (97 to 100 atoms): 575 to 1,746 s each on 16 vCPUs (AMD EPYC, Intel Xeon)."]}